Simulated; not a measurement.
{"material": "amorphous Sc₀.₉Lu₀.₁O₁.₅ on monolayer WS₂", "family": "amorphous insulators on monolayer channels", "design": {"channel": "WS2", "host": "Sc", "guest": "Lu", "share": 0.1, "nitrogen": 0}, "what": "one periodic stack of amorphous Sc₀.₉Lu₀.₁O₁.₅ and monolayer WS₂, with two interfaces", "formula": "Lu5Sc43W12H8O76S24", "method": "A stack is periodic, with one perfect trigonal prismatic sheet of 12 formula units between the two faces of a film of the insulator. The film was melted and quenched alone by the learned potential PET-MAD, with every mass set to 25 u, and four hydrogens on each face, which extra anions balance (two H₂O in an oxide). Restraints kept it within 21 Å, the anions apart, and each hydrogen on an anion near its face. That potential, with D3's dispersion, laid the sheet on the film and set the stack's height. Then r²SCAN+rVV10 relaxed its atoms for up to about eight steps at Γ, and r²SCAN at one other k-point lined up the sheet and the film's middle by the potentials at their atoms. The insulator's edges are medians over 6 cells of the glass alone, which PET-MAD quenched and r²SCAN relaxed. They are from PBE0 with 1/ε∞ of exact exchange, in one snapshot of PET-MAD's zero-point and 300 K vibrations. The sheet is cut from the 2H crystal, as r²SCAN+rVV10 relaxes that. Its edges are the free sheet's in HSE06, each moved as spin–orbit coupling moves r²SCAN's. The code is our DFT code, but for the crystal, the spin–orbit shifts and the glass's ε∞, which are VASP's.", "check_against_measurements": {"summary": "This method failed its check, against 20 barriers for holes by photoemission on MoS₂ and WS₂ of one or more layers. A change of insulator was 1.31 eV off (root mean square), where 0.5 was allowed and predicting no change gives 1.28. The values were 1.0 eV off, and the worst, one each of TiO₂ and ZnO, 2.5 eV. Three changes of channel on silica were 0.95 eV off, against 0.57. Six conduction edges by internal photoemission were from 0.4 eV too low to 1.4 eV too high. These figures are from before hydrogen was tethered to the anions in the melt. The channel's gap, which the barrier for electrons subtracts, is unchecked, as are the density, the permittivity and the bonds.", "properties": {}}, "caveats": ["The barriers rest on the dipoles of the film's faces, which the potential and the assumed amount of hydrogen set, and the standard errors leave that out. The potential feels no long-range field, and nothing keeps a film unpolarised. So a stack's barriers are for the film's middle, between faces whose own can differ by 2 eV. An insulator that is grown on a sheet may meet it quite differently, and its screening of the sheet's gap isn't included.", "A stack has a gap if r²SCAN gives it over 0.3 eV at its one k-point. The others are averaged in, and the mean is unsound if they are the majority.", "By our own rule, a cell is partly crystallised if its cations' strongest Bragg peak is over half a perfect crystal's. Glassy ones have 0.15 to 0.4 of it, and some lie between.", "The hybrid's gaps of these glasses can miss those of real films by about 2 eV either way. Silica's is 9.9 eV against a measured 8.9 (Afanas'ev and Stesmans, 2000).", "The quick quench leaves defects in some films, such as molecules of water, or silicon with under four anions."], "this_stack": {"electron_barrier_ev": 2.313, "hole_barrier_ev": 1.491, "r2scan_gap_at_one_k_point_ev": 2.361}, "mean_of_all_stacks": {"electron_barrier_ev": 2.48, "hole_barrier_ev": 1.322, "percent_with_a_gap": 93.75}, "partly_crystallised": false, "strongest_bragg_peak_of_the_cations": 0.28, "closest_pair_across_without_hydrogen": {"atoms": "S–O", "angstrom": 2.89}, "hydrogens_on_no_anion": 0, "oxygens_with_two_or_more_hydrogens": 0, "quench_ps": 14.1, "structure_from_learned_potential": {"lattice_angstrom": [[10.97, 0.0, 0.0], [-5.485, 9.5, 0.0], [0.0, 0.0, 26.023]], "sites_fractional": [["W", 0.1475, 0.6596, 0.0648], ["S", 0.8132, 0.3257, 0.0038], ["S", 0.8138, 0.3265, 0.1233], ["W", 0.3133, 0.9922, 0.0646], ["S", 0.9814, 0.6594, 0.0043], ["S", 0.9805, 0.6601, 0.1244], ["W", 0.1479, 0.1591, 0.0636], ["S", 0.8137, 0.8253, 0.0039], ["S", 0.8143, 0.8268, 0.1242], ["W", 0.3138, 0.4921, 0.0644], ["S", 0.9806, 0.1597, 0.0037], ["S", 0.9804, 0.1605, 0.1221], ["W", 0.4803, 0.8261, 0.0648], ["S", 0.1484, 0.4941, 0.0042], ["S", 0.1471, 0.4923, 0.1246], ["W", 0.4806, 0.3257, 0.0647], ["S", 0.1478, 0.9924, 0.004], ["S", 0.1459, 0.9927, 0.1239], ["W", 0.6482, 0.6594, 0.0643], ["S", 0.3152, 0.3263, 0.0043], ["S", 0.313, 0.3247, 0.1243], ["W", 0.8129, 0.9914, 0.0638], ["S", 0.4809, 0.6595, 0.0046], ["S", 0.4813, 0.659, 0.1236], ["W", 0.6469, 0.1589, 0.0643], ["S", 0.3141, 0.8262, 0.0047], ["S", 0.3141, 0.8271, 0.125], ["W", 0.8142, 0.4932, 0.0641], ["S", 0.4802, 0.1589, 0.0046], ["S", 0.4801, 0.1585, 0.1244], ["W", 0.9801, 0.8259, 0.064], ["S", 0.6469, 0.4919, 0.0045], ["S", 0.6474, 0.4925, 0.1245], ["W", 0.981, 0.3277, 0.0635], ["S", 0.6457, 0.9916, 0.0048], ["S", 0.648, 0.9935, 0.1245], ["O", 0.2455, 0.0151, 0.462], ["O", 0.7479, 0.4258, 0.4248], ["O", 0.9008, 0.4906, 0.7252], ["O", 0.434, 0.3078, 0.4263], ["Sc", 0.2348, 0.8449, 0.6495], ["O", 0.2226, 0.9378, 0.5813], ["O", 0.854, 0.6962, 0.7049], ["Sc", 0.9344, 0.0624, 0.5344], ["Sc", 0.6525, 0.9521, 0.3275], ["Sc", 0.2681, 0.3556, 0.3385], ["Sc", 0.5023, 0.2913, 0.6137], ["O", 0.3042, 0.8633, 0.396], ["Sc", 0.0171, 0.0968, 0.7659], ["Sc", 0.135, 0.7927, 0.4514], ["O", 0.6317, 0.5714, 0.4839], ["O", 0.2778, 0.8182, 0.2648], ["O", 0.5781, 0.0309, 0.2796], ["O", 0.0214, 0.8488, 0.2932], ["O", 0.6741, 0.7866, 0.678], ["O", 0.5075, 0.901, 0.6858], ["O", 0.9394, 0.3118, 0.41], ["O", 0.2739, 0.4678, 0.3998], ["O", 0.4169, 0.5572, 0.7049], ["Sc", 0.1688, 0.8183, 0.3289], ["O", 0.0929, 0.1673, 0.3329], ["Sc", 0.1377, 0.0493, 0.2757], ["Sc", 0.3862, 0.0067, 0.5249], ["O", 0.4467, 0.723, 0.3362], ["O", 0.0426, 0.6752, 0.6245], ["Sc", 0.0172, 0.7408, 0.7536], ["O", 0.4696, 0.6198, 0.5828], ["Sc", 0.8915, 0.8636, 0.6569], ["Sc", 0.2508, 0.0403, 0.7313], ["O", 0.4674, 0.4266, 0.3212], ["O", 0.3283, 0.3064, 0.6337], ["O", 0.8808, 0.3154, 0.2401], ["Sc", 0.4657, 0.7136, 0.6537], ["O", 0.8822, 0.9092, 0.4026], ["Lu", 0.1167, 0.3999, 0.4637], ["O", 0.3258, 0.4123, 0.4962], ["Sc", 0.4589, 0.5189, 0.4402], ["Sc", 0.2553, 0.1985, 0.4829], ["O", 0.7282, 0.8261, 0.303], ["O", 0.0581, 0.3197, 0.7326], ["Lu", 0.6324, 0.9126, 0.4753], ["Sc", 0.7133, 0.9672, 0.7167], ["Sc", 0.4015, 0.0841, 0.4002], ["O", 0.7881, 0.447, 0.3214], ["Sc", 0.5577, 0.6378, 0.3094], ["O", 0.7917, 0.9993, 0.7864], ["O", 0.6495, 0.4869, 0.7825], ["O", 0.24, 0.791, 0.5132], ["O", 0.2724, 0.084, 0.2241], ["O", 0.7652, 0.8409, 0.5089], ["Sc", 0.736, 0.2224, 0.4383], ["Sc", 0.3557, 0.7098, 0.5353], ["O", 0.8046, 0.2987, 0.8055], ["O", 0.6467, 0.0475, 0.8852], ["Sc", 0.5487, 0.0935, 0.6752], ["O", 0.4905, 0.1407, 0.7538], ["O", 0.1697, 0.498, 0.5405], ["O", 0.1891, 0.4225, 0.2844], ["Sc", 0.1915, 0.0878, 0.6102], ["O", 0.7445, 0.1647, 0.7008], ["O", 0.7995, 0.115, 0.499], ["Sc", 0.9314, 0.1147, 0.3921], ["O", 0.2253, 0.2061, 0.7421], ["O", 0.9568, 0.736, 0.494], ["O", 0.0148, 0.21, 0.8359], ["Sc", 0.2506, 0.3655, 0.6978], ["O", 0.0606, 0.9366, 0.7755], ["Sc", 0.6891, 0.3516, 0.7558], ["O", 0.8197, 0.6911, 0.6049], ["O", 0.9172, 0.0482, 0.6936], ["Sc", 0.0148, 0.7873, 0.5651], ["O", 0.1227, 0.5933, 0.4391], ["O", 0.0667, 0.1757, 0.4555], ["O", 0.2951, 0.7077, 0.6185], ["O", 0.0735, 0.6245, 0.8067], ["Sc", 0.8658, 0.7909, 0.3427], ["O", 0.5656, 0.2482, 0.2469], ["Sc", 0.99, 0.426, 0.7743], ["O", 0.9892, 0.7277, 0.3879], ["O", 0.6281, 0.4514, 0.5721], ["O", 0.9846, 0.9483, 0.5848], ["Sc", 0.9327, 0.241, 0.6629], ["O", 0.0074, 0.0974, 0.2331], ["Sc", 0.6571, 0.6452, 0.5573], ["O", 0.1526, 0.6226, 0.3367], ["Sc", 0.2772, 0.3985, 0.5736], ["O", 0.1473, 0.1962, 0.5519], ["O", 0.1016, 0.9504, 0.6709], ["O", 0.8374, 0.1506, 0.3218], ["Lu", 0.9482, 0.5094, 0.3806], ["O", 0.2941, 0.0404, 0.3265], ["O", 0.4552, 0.6379, 0.2429], ["O", 0.3635, 0.0849, 0.6617], ["Lu", 0.6253, 0.58, 0.7187], ["O", 0.531, 0.1179, 0.4664], ["Sc", 0.4001, 0.0371, 0.2587], ["Sc", 0.2866, 0.646, 0.2779], ["O", 0.59, 0.2009, 0.3647], ["Sc", 0.6205, 0.4042, 0.3653], ["O", 0.6989, 0.0189, 0.4032], ["O", 0.5855, 0.1613, 0.6017], ["O", 0.8883, 0.3852, 0.6198], ["O", 0.5079, 0.9102, 0.5384], ["O", 0.6713, 0.6268, 0.3799], ["Sc", 0.8098, 0.7338, 0.4496], ["Sc", 0.8372, 0.5338, 0.6504], ["O", 0.7796, 0.3364, 0.5088], ["Sc", 0.0962, 0.5278, 0.6052], ["O", 0.8774, 0.133, 0.5964], ["Sc", 0.7127, 0.2447, 0.2934], ["O", 0.2097, 0.8285, 0.726], ["O", 0.6322, 0.4022, 0.6806], ["Lu", 0.6032, 0.359, 0.4953], ["O", 0.4437, 0.7008, 0.4597], ["Sc", 0.7636, 0.2124, 0.5637], ["Sc", 0.9999, 0.2464, 0.2741], ["Sc", 0.3049, 0.6784, 0.3971], ["O", 0.1444, 0.3908, 0.6367], ["Sc", 0.7973, 0.1316, 0.8388], ["O", 0.3993, 0.2055, 0.5415], ["H", 0.8784, 0.3614, 0.2089], ["H", 0.5376, 0.3154, 0.2379], ["H", 0.4661, 0.621, 0.2073], ["H", 0.9977, 0.0862, 0.1964], ["H", 0.0857, 0.2403, 0.8621], ["H", 0.1665, 0.6832, 0.8202], ["H", 0.5948, 0.0061, 0.916], ["H", 0.5016, 0.0895, 0.7819]]}, "structure_after_r2scan": {"lattice_angstrom": [[10.97, 0.0, 0.0], [-5.485, 9.5, 0.0], [0.0, 0.0, 26.023]], "sites_fractional": [["W", 0.0643, 0.5926, 0.0622], ["S", 0.7307, 0.2598, 0.0015], ["S", 0.7306, 0.2583, 0.1225], ["W", 0.2312, 0.926, 0.0627], ["S", 0.8973, 0.5925, 0.0022], ["S", 0.8976, 0.5922, 0.1228], ["W", 0.0644, 0.0919, 0.0622], ["S", 0.731, 0.7581, 0.0018], ["S", 0.7304, 0.7589, 0.1227], ["W", 0.2305, 0.4249, 0.0616], ["S", 0.8973, 0.092, 0.0016], ["S", 0.8954, 0.0919, 0.1212], ["W", 0.3967, 0.7585, 0.0622], ["S", 0.0641, 0.4262, 0.0015], ["S", 0.0645, 0.4254, 0.1222], ["W", 0.3978, 0.2584, 0.0623], ["S", 0.0645, 0.9253, 0.0022], ["S", 0.0646, 0.926, 0.1232], ["W", 0.5643, 0.592, 0.0622], ["S", 0.2309, 0.2579, 0.0018], ["S", 0.2314, 0.2592, 0.1224], ["W", 0.7298, 0.9242, 0.0618], ["S", 0.3977, 0.5923, 0.0017], ["S", 0.3962, 0.591, 0.1218], ["W", 0.5645, 0.0924, 0.0617], ["S", 0.2306, 0.7595, 0.002], ["S", 0.2308, 0.7588, 0.1229], ["W", 0.7306, 0.4252, 0.0624], ["S", 0.3971, 0.0918, 0.0018], ["S", 0.3994, 0.0923, 0.1225], ["W", 0.8977, 0.7594, 0.0625], ["S", 0.5642, 0.4253, 0.0021], ["S", 0.5638, 0.4252, 0.1229], ["W", 0.897, 0.2596, 0.0617], ["S", 0.5629, 0.9242, 0.0019], ["S", 0.5638, 0.9254, 0.1223], ["O", 0.2702, 0.0331, 0.4623], ["O", 0.7693, 0.4434, 0.4248], ["O", 0.9267, 0.5046, 0.7265], ["O", 0.458, 0.326, 0.4254], ["Sc", 0.2611, 0.8619, 0.6499], ["O", 0.2456, 0.9524, 0.5817], ["O", 0.882, 0.7146, 0.7066], ["Sc", 0.9548, 0.0779, 0.5377], ["Sc", 0.6732, 0.9735, 0.3271], ["Sc", 0.2894, 0.3718, 0.3384], ["Sc", 0.5261, 0.3087, 0.6148], ["O", 0.3258, 0.8835, 0.395], ["Sc", 0.0418, 0.1175, 0.7669], ["Sc", 0.1597, 0.8118, 0.4519], ["O", 0.6584, 0.5921, 0.4839], ["O", 0.2997, 0.8391, 0.2655], ["O", 0.5989, 0.0516, 0.2782], ["O", 0.0384, 0.8641, 0.2935], ["O", 0.7002, 0.8054, 0.679], ["O", 0.5314, 0.918, 0.6857], ["O", 0.9627, 0.332, 0.4092], ["O", 0.3031, 0.492, 0.3985], ["O", 0.4439, 0.5727, 0.7045], ["Sc", 0.1891, 0.8383, 0.3287], ["O", 0.1112, 0.1861, 0.3303], ["Sc", 0.1509, 0.0634, 0.2737], ["Sc", 0.4095, 0.0245, 0.5248], ["O", 0.4708, 0.7485, 0.3349], ["O", 0.069, 0.6922, 0.6257], ["Sc", 0.0417, 0.759, 0.7571], ["O", 0.494, 0.638, 0.5829], ["Sc", 0.9176, 0.8826, 0.6588], ["Sc", 0.2742, 0.058, 0.7315], ["O", 0.4884, 0.4444, 0.3191], ["O", 0.3494, 0.3214, 0.6335], ["O", 0.9059, 0.345, 0.2399], ["Sc", 0.4914, 0.7303, 0.6541], ["O", 0.9003, 0.927, 0.4029], ["Lu", 0.1435, 0.4195, 0.4621], ["O", 0.3541, 0.4321, 0.4959], ["Sc", 0.4868, 0.5415, 0.4399], ["Sc", 0.2789, 0.2171, 0.4813], ["O", 0.7488, 0.8454, 0.3034], ["O", 0.0827, 0.338, 0.7336], ["Lu", 0.6597, 0.9349, 0.4755], ["Sc", 0.7371, 0.9857, 0.718], ["Sc", 0.4243, 0.1034, 0.4001], ["O", 0.8109, 0.4673, 0.3215], ["Sc", 0.5785, 0.6575, 0.3093], ["O", 0.8164, 0.0208, 0.7876], ["O", 0.6757, 0.502, 0.7827], ["O", 0.268, 0.8099, 0.5125], ["O", 0.2836, 0.0908, 0.2222], ["O", 0.7895, 0.8605, 0.51], ["Sc", 0.7596, 0.2428, 0.438], ["Sc", 0.3838, 0.7296, 0.5354], ["O", 0.8289, 0.3133, 0.8068], ["O", 0.6649, 0.0607, 0.8858], ["Sc", 0.5728, 0.1106, 0.6757], ["O", 0.5143, 0.1567, 0.7538], ["O", 0.1961, 0.516, 0.5399], ["O", 0.2134, 0.4439, 0.2848], ["Sc", 0.2168, 0.1051, 0.6092], ["O", 0.7679, 0.1842, 0.7026], ["O", 0.8294, 0.1379, 0.4992], ["Sc", 0.9546, 0.134, 0.3907], ["O", 0.2481, 0.2233, 0.7424], ["O", 0.9837, 0.7591, 0.4951], ["O", 0.0389, 0.2324, 0.8373], ["Sc", 0.2752, 0.3826, 0.6978], ["O", 0.084, 0.9556, 0.7764], ["Sc", 0.7146, 0.3655, 0.7564], ["O", 0.8437, 0.7057, 0.6068], ["O", 0.9407, 0.0672, 0.6953], ["Sc", 0.0375, 0.8032, 0.5669], ["O", 0.1481, 0.6133, 0.4386], ["O", 0.101, 0.2018, 0.4495], ["O", 0.3208, 0.7255, 0.6182], ["O", 0.0879, 0.639, 0.8109], ["Sc", 0.8832, 0.806, 0.3433], ["O", 0.5799, 0.2712, 0.2498], ["Sc", 0.0153, 0.4424, 0.7771], ["O", 0.008, 0.7463, 0.3896], ["O", 0.6431, 0.4685, 0.5717], ["O", 0.0077, 0.9651, 0.5864], ["Sc", 0.9563, 0.2608, 0.6648], ["O", 0.0313, 0.1253, 0.2299], ["Sc", 0.6824, 0.6644, 0.558], ["O", 0.1742, 0.6423, 0.3367], ["Sc", 0.3026, 0.4158, 0.573], ["O", 0.1683, 0.2133, 0.55], ["O", 0.1278, 0.9731, 0.6711], ["O", 0.8576, 0.1698, 0.32], ["Lu", 0.9708, 0.5293, 0.3809], ["O", 0.312, 0.0614, 0.3258], ["O", 0.4744, 0.6513, 0.2419], ["O", 0.3879, 0.1024, 0.6618], ["Lu", 0.6527, 0.597, 0.7194], ["O", 0.5545, 0.1365, 0.466], ["Sc", 0.4192, 0.0582, 0.2595], ["Sc", 0.31, 0.6678, 0.2785], ["O", 0.6127, 0.2193, 0.3641], ["Sc", 0.6415, 0.4224, 0.3651], ["O", 0.7222, 0.0413, 0.403], ["O", 0.6115, 0.1817, 0.6027], ["O", 0.9139, 0.4034, 0.6203], ["O", 0.5343, 0.931, 0.5388], ["O", 0.6887, 0.6426, 0.3799], ["Sc", 0.8364, 0.7536, 0.4502], ["Sc", 0.8672, 0.5527, 0.6531], ["O", 0.8005, 0.3558, 0.5098], ["Sc", 0.1229, 0.5454, 0.6048], ["O", 0.8984, 0.1487, 0.5987], ["Sc", 0.7333, 0.2648, 0.2928], ["O", 0.2302, 0.8453, 0.7263], ["O", 0.6593, 0.4209, 0.681], ["Lu", 0.6238, 0.3764, 0.4957], ["O", 0.4714, 0.7224, 0.4593], ["Sc", 0.7894, 0.2335, 0.5648], ["Sc", 0.0227, 0.2697, 0.2735], ["Sc", 0.3305, 0.7004, 0.3968], ["O", 0.1689, 0.4085, 0.6369], ["Sc", 0.8211, 0.1479, 0.8412], ["O", 0.4193, 0.2202, 0.5425], ["H", 0.9263, 0.4307, 0.2228], ["H", 0.5493, 0.3397, 0.2501], ["H", 0.4449, 0.5746, 0.2179], ["H", 0.0046, 0.1, 0.1946], ["H", 0.1128, 0.2632, 0.8623], ["H", 0.1603, 0.6892, 0.8359], ["H", 0.5995, 0.0028, 0.9115], ["H", 0.5237, 0.1047, 0.782]]}, "definitions": "The barrier for holes is the channel's valence edge less the insulator's, and that for electrons is the insulator's conduction edge less the channel's. By our own rule, the glass's valence edge passes over one filled level for every 20 anions, which in oxides usually puts it 0.2 to 0.7 eV under the highest, and with nitrogen can put it further. Its conduction edge passes over up to as many empty levels that are spread over fewer than ten atoms.", "run_times": ["r²SCAN and HSE06 on the channel in our DFT code, 2 runs (3 to 12 atoms): 22 to 28 s each on 16 vCPUs (AMD EPYC, Intel Xeon).", "melt, quench and vibrations of the glass with PET-MAD, 6 runs (105 atoms): 1,965 to 2,564 s each on 4 vCPUs (AMD EPYC).", "r²SCAN relaxation of the glass in our DFT code, 6 runs (105 atoms): 115 to 315 s each on 16 vCPUs (AMD EPYC).", "levels of the glass in our DFT code, once with HSE06 and twice with dielectric-dependent PBE0, 6 runs (105 atoms): 266 to 938 s each on 16 vCPUs (AMD EPYC, Intel Xeon).", "melt and quench of the film with PET-MAD, 16 runs (132 atoms): 1,989 to 4,510 s each on 4 vCPUs (AMD EPYC).", "relaxation of the sheet on the film with PET-MAD and D3, 16 runs (168 atoms): 335 to 875 s each on 4 vCPUs (AMD EPYC, Intel Xeon).", "r²SCAN+rVV10 relaxation of the stack in our DFT code, 16 runs (168 atoms): 76 to 1,269 s each on 16 vCPUs (AMD EPYC, Intel Xeon)."]}